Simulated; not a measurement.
{"formula": "Rb2TlAg2Br7", "space_group": "I4/mmm", "property": "plasma frequency and Fermi velocity", "method": {"name": "r²SCAN+rVV10", "program": "The DFT code and BoltzTraP2 26.3.1", "known_error": "In our tests on 28 metals, its plasma frequencies missed the measured ones by 13% in the median and were mostly too high, most of all in the magnets Fe and FeSn, at 1.7 and 2.6 times the measured."}, "notes": ["BoltzTraP2 interpolated the bands from 157 irreducible k-points. The sums over the Fermi surface are at 300 K, without spin–orbit coupling. The plasma frequency is Drude's, unscreened. All electrons are taken to have one mean free path λ, which isn't calculated. Correlations that make electrons heavier are left out."], "caution": "The crystal's structure or ground state is in some doubt; see the notes after the results.", "structure": {"cell": {"a": 5.308, "c": 27.083}, "sites": [["Rb", "4e", 0, 0, 0.1783], ["Tl", "2a", 0, 0, 0], ["Ag", "4e", 0, 0, 0.4022], ["Br", "2b", 0, 0, 0.5], ["Br", "4e", 0, 0, 0.3033], ["Br", "8g", 0, 0.5, 0.0911]], "relaxed_in": "r²SCAN+rVV10", "starting_structure": "a calculated one from the Alexandria database"}, "values": {"plasma_frequency_eV": 2.42, "rms_fermi_velocity_1e5_m_per_s": 6.36, "resistivity_times_mean_free_path_1e-16_ohm_m2": 54.0, "lowest_plasma_frequency_eV": 0.29, "highest_plasma_frequency_eV": 2.95, "resistivity_times_mean_free_path_along_best_axis_1e-16_ohm_m2": 36.2, "resistivity_times_mean_free_path_along_worst_axis_1e-16_ohm_m2": null}, "ground_state": {"method": "r²SCAN+rVV10", "program": "dft", "energy_above_hull_meV_per_atom": 34, "magnetic_order": "none"}, "notes_on_the_results": {"notes": ["The plasma frequency is 2.95 eV in the ab plane and 0.29 along c, with a root mean square of 2.42. On their own k-mesh, these sums have 0.18 states per eV and atom at the Fermi level.", "The resistivity times λ is 36.2 × 10⁻¹⁶ Ω m² in the ab plane and 3300 along c, with a harmonic mean of 54.0. A product of over 999 isn't given as a value, since it is only rough, and the k-mesh's noise can make it far too low.", "The remaining notes are on the crystal's structure and ground state.", "In our runs, under 1% of the halogen-rich crystals that began from a measured structure were metals without moments. So the real crystal may distort, split its valences or take moments, and have a gap, though HSE06 seldom opened one in such a metal's own structure."]}, "run_times": {"this_property": ["r²SCAN+rVV10 single point with band energies, 5 runs (12 atoms, 128 k-points): from 10 s (bands at 30 k-points) to 40 s (bands at 320 k-points) on 16 vCPUs (Intel Xeon), summing to 1.8 min.", "BoltzTraP2, band interpolation and Boltzmann transport, 3 runs (12 atoms, 3 bands): from 2 s (30 irreducible k-points) to 2 s (157 irreducible k-points) on 4 vCPUs (AMD EPYC), summing to 6 s.", "Together these used 29 vCPU-minutes."]}}